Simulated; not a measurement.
{"formula": "Ni5Zn2Ga", "space_group": "I4/mmm", "property": "optical response and colour of a metal", "method": {"name": "r²SCAN", "program": "dft", "known_error": "In our tests on 21 metals, its reflectance near 633 nm missed the measured one by 4 percentage points in the median, but by 19 to 28 in copper, TiN and AuAl₂, and in an earlier test by 38 in VN."}, "notes": ["The spectrum is that of independent particles, without local fields or spin–orbit coupling. The free electrons' damping isn't calculated, but taken as 0.1 eV. The transitions between bands are smeared by 0.1 eV, and their lifetimes, which would smooth peaks and dips, are left out.", "A reflectance is a flat surface's at normal incidence, and the colour is that of its mirror reflection in daylight. They and ε are means over polarisations. The film is free-standing and has that mean ε, and the sunlight is AM1.5G. The sphere is far smaller than the wavelength, and a value for a range is a mean over photon energy.", "The lowest plasmon is taken as the first energy at which ε₁ rises through zero with an ε₂ under 2, or under 5 if that zero is sharp. The strongest peak of energy loss can lie far higher. Over 8 eV ε₁ often grazes zero, so the plasmon can be many eV wide, and another zero could have counted. Its energy hasn't been tested against measurement."], "values": {"unscreened_plasma_energy_of_free_electrons_eV": 4.21, "least_unscreened_plasma_energy_over_polarisations_eV": 3.76, "polarisation_of_plasmon_and_onset": "along c", "lowest_plasmon_eV": 14.98, "interband_onset_eV": null, "reflectance_percent": {"450 nm": 48, "550 nm": 59, "633 nm": 64, "650 nm": 65}, "permittivity_at_633_nm": {"ε1": -9.9, "ε2": 16}, "interband_ε2": {"0.5 eV": 67, "0.75 eV": 51, "1 eV": 55, "1.25 eV": 45, "1.5 eV": 28, "2 eV": 15, "3 eV": 8.2, "5 eV": 9.4}, "plasmonic_quality_−ε1/ε2_at_633_nm": 0.62, "colour_CIELAB": {"L*": 81, "a*": 0, "b*": 11, "C*": 11}, "sunlight_absorbed_by_an_opaque_piece_percent": 36, "daylight_through_a_10_nm_film_percent": 31, "width_of_hyperbolic_range_eV": 0.0, "absorption_of_a_small_sphere_in_water_um2_per_um3": {"400 to 700 nm": 23, "700 to 1350 nm": 3.8}, "mean_interband_ε2_from_800_to_2500_nm": 48}, "structure": {"cell": {"a": 3.748, "c": 12.873}, "sites": [["Ni", "2a", 0, 0, 0], ["Ni", "8g", 0, 0.5, 0.1233], ["Zn", "4e", 0, 0, 0.2485], ["Ga", "2b", 0, 0, 0.5]], "relaxed_in": "r²SCAN", "starting_structure": "a calculated one from the Alexandria database"}, "ground_state": {"method": "r²SCAN", "program": "dft", "energy_above_hull_meV_per_atom": 23, "magnetic_order": "none"}, "notes_on_the_results": {"notes": ["The free electrons' plasma energy is 4.21 eV (3.8 across c and 5.0 along c). The plasmon is given for light polarised along c, where the crystal conducts best. That polarisation's ε₁ first rises through zero at 3.52 eV, but with an ε₂ of 7.0 that is too damped to count as a plasmon. The lowest zero that is sharp, or has little loss, is the plasmon at 14.98 eV.", "Up to 8 eV, the mean ε₂ of the transitions between bands has a local peak of 13 at 4.7 eV. For light polarised along c, the ε₂ of the transitions between bands is already over 1 at 0.3 eV, the lowest energy that is looked at, so no onset is given. A clear window, in which it stays under 1 just above the plasmon, is looked for only where the plasmon lies under 5 eV.", "At 633 nm, by axis, ε is −6.9 + 16i across c and −16 + 16i along c. Depending on the polarisation, it reflects 60% across c and 73% along c, a contrast of 13 points.", "Between 0.5 and 5 eV, a small sphere of it in water absorbs with its most prominent peak at 3.24 eV, where its cross-section for each volume is 39 μm² per μm³ and ε is −1.2 + 7.0i for the polarisation that absorbs most. By 5 eV that cross-section has risen further, to 57. The sphere's plasmon needs ε₁ near −3.5 and a small ε₂.", "From 0.67 eV to 1.07 eV, ε₁ is negative for one polarisation and positive for another, and that is the widest of several such stretches. But to count as hyperbolic it has to be larger in size than ε₂ in both, and no such range is 0.05 eV wide. Within that stretch it comes nearest at 0.84 eV, where ε is 9.9 + 50i across c and −22 + 63i along c."]}, "run_times": {"this_property": ["r²SCAN single point with independent-particle optics (8 atoms, 800 k-points, 400-point k-mesh for the optics, 122 bands, k·p interpolation between the k-points): 91 s on 4 vCPUs (AMD EPYC)."]}}